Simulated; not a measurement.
{"formula": "Ca2MnPd4Ge3", "space_group": "P-4m2", "property": "relaxed structure and formation energy", "method": {"name": "r²SCAN", "program": "dft", "known_error": "On magnetic metals in our tests, it missed measured formation enthalpies by 0.08 eV per atom and volumes by 2% on average. Its competing phases and elements may have used any of our builds. Put on one zero, their energies agreed within 0.13 meV per atom in nine of ten, but about one magnetic run in fifty ended in another state."}, "notes": ["A learned potential took the relaxation's first steps, and DFT finished it. No distortion of lower symmetry was looked for, except any that an order of spins or orbitals brings, so the crystal may be unstable against one.", "The hull is built from a list of measured and predicted phases of these elements, in the same method. Most of those were relaxed by a learned potential and then loosely by DFT, which in a few left the potential's cell as it was.", "In our tests the cohesive energies of 22 transition metals missed by 0.4 eV per atom on average, and a compound carries its elements' errors in proportion.", "The states at the Fermi level are averaged over about 0.1 eV.", "A label such as Pd1 counts that element's sites, in the structure's order.", "Our list of phases has no other structure of this formula, so none was compared.", "r²SCAN can give a metal moments that are too large, or that the real one lacks, and can choose the wrong order."], "values": {"formation_energy_eV_per_atom": -0.683, "energy_above_hull_meV_per_atom": 50, "cohesive_energy_eV_per_atom": 4.23, "band_gap_eV": 0.0, "states_at_fermi_level_per_eV_per_atom": 0.48, "unenhanced_sommerfeld_coefficient_mJ_per_K2_per_mol_of_atoms": 1.14, "density_g_per_cm3": 6.9, "volume_Å3_per_atom": 18.75, "magnetic_order": "antiferromagnetic", "kind_of_order_is_decided_in_this_method": true, "net_moment_μB_per_formula_unit": 0.0, "dimensions_of_bonding": 3, "is_polar": false, "nearest_neighbours_Å": {"Pd–Ge": 2.44, "Mn–Pd": 2.57, "Ca–Pd": 3.22}, "neighbours": {"Ca": "8 Pd (4 at 3.22 and 4 at 3.34 Å), 6 Ge (4 at 3.22 and 2 at 3.41 Å) and 2 Mn at 3.41 Å [1 more Ge at 3.97 Å]", "Mn": "4 Pd at 2.57 Å, 4 Ge at 2.98 Å and 4 Ca at 3.41 Å [distorted cuboctahedron]", "Pd1 and Pd2": "4 Ge at 2.51 Å, 4 Pd at 2.98 Å and 4 Ca at 3.34 Å", "Pd3": "3 Ge (1 at 2.44 and 2 at 2.57 Å), 2 Mn at 2.57 Å and 4 Ca at 3.22 Å", "Ge1": "4 Pd at 2.57 Å, 4 Mn at 2.98 Å and 4 Ca at 3.41 Å [distorted cuboctahedron]", "Ge2": "5 Pd (1 at 2.44 and 4 at 2.51 Å) and 4 Ca at 3.22 Å"}, "lowest_mixture_of_other_formulas": [{"formula": "Ca5Pd6Ge6", "space_group": "Im-3m", "share_of_atoms": 0.425, "formation_energy_eV_per_atom": -0.825, "structure_is_from": "the Materials Project"}, {"formula": "CaPd2Ge2", "space_group": "I4/mmm", "share_of_atoms": 0.375, "formation_energy_eV_per_atom": -0.729, "structure_is_from": "the Materials Project"}, {"formula": "MnPd", "space_group": "P4/mmm", "share_of_atoms": 0.2, "formation_energy_eV_per_atom": -0.544, "structure_is_from": "the Materials Project"}], "energy_above_that_mixture_meV_per_atom": 50}, "structure": {"cell": {"a": 4.213, "c": 10.564}, "sites": [["Ca", "2g", 0, 0.5, 0.2541], ["Mn", "1a", 0, 0, 0], ["Pd", "1c", 0.5, 0.5, 0.5], ["Pd", "1d", 0, 0, 0.5], ["Pd", "2g", 0, 0.5, 0.8607], ["Ge", "1b", 0.5, 0.5, 0], ["Ge", "2g", 0, 0.5, 0.6295]], "relaxed_in": "r²SCAN", "before_relaxation": {"source": "a calculated one from the Alexandria database", "space_group": "P-4m2", "cell": {"a": 4.174, "c": 10.919}, "sites": [["Ca", "2g", 0, 0.5, 0.2519], ["Mn", "1a", 0, 0, 0], ["Pd", "1c", 0.5, 0.5, 0.5], ["Pd", "1d", 0, 0, 0.5], ["Pd", "2g", 0, 0.5, 0.8573], ["Ge", "1b", 0.5, 0.5, 0], ["Ge", "2g", 0, 0.5, 0.6314]]}}, "notes_on_the_results": {"notes": ["The formation energy is relative to fcc Ca, antiferromagnetic δ-Mn (lower in r²SCAN than its usual form), fcc Pd (ferromagnetic in r²SCAN, unlike the real metal; the moments lower that metal by about 10 meV per Pd atom) and diamond Ge."]}, "run_times": {"relaxation_and_ground_state": ["The learned potential PET-OMat, first guess at the structure, which DFT may not use (10 atoms): 7 s on 4 vCPUs (Intel Xeon).", "r²SCAN single point, 5 runs (10 atoms, spin-polarised): from 26 s (50 k-points) to 46 s (256 k-points, light settings) on 4 vCPUs (Intel Xeon), summing to 3.3 min.", "r²SCAN single point, 8 runs (spin-polarised): from 12 s (20 atoms, 100 k-points, light settings) to 44 s (20 atoms, 243 k-points) on 16 vCPUs, summing to 3.5 min.", "r²SCAN relaxation, 2 runs (spin-polarised, 5 steps): 18 s (10 atoms, 196 k-points) and 37 s (20 atoms, 100 k-points) on 16 vCPUs (Intel Xeon).", "r²SCAN single point with band energies (20 atoms, 243 k-points, bands at 65 k-points, spin-polarised): 76 s on 16 vCPUs (Intel Xeon).", "Together these used 1.7 vCPU-hours."]}}